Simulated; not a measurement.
{"material": "amorphous Si₆₇La₂₃Al₁₀ oxynitride with 29% N", "family": "silicate glasses and oxynitrides", "design": {"base": "Si", "second": "Al", "second_percent": 10, "third": "La", "third_percent": 23, "fourth": null, "fourth_percent": 0, "nitrogen": 29}, "nominal_atomic_percent": {"Al": 3.84, "La": 8.84, "N": 17.86, "O": 43.72, "Si": 25.74}, "method": "One cell of this glass, which learned potentials quenched from the melt and DFT then relaxed. One cell's values scatter about the glass's. Springs kept the hot anions from pairing. So fast a quench leaves more disorder than a real glass has, and the composition may really crystallise or unmix. VASP then calculated the cells in r²SCAN+rVV10 at one k-point, without spin. A cell counts as relaxed if no force is over 0.15 eV/Å. A learned potential proposes how the ions follow a strain or a field, and directions in which it slides are pinned. That can leave one cell's modulus a fifth too high. The moduli are Voigt's averages, an upper bound. Neighbours are counted within 1.32 times the cation's usual distance to its three nearest anions, and their means are over the cations. The mean bond length averages each kind of bond's median. The formation energy is from the elements' crystals and molecules, whose runs had their own cutoff and k-meshes, with no correction. The electrons' responses are plain r²SCAN's. The spectrum is of independent electrons on a finer mesh, with the empty bands raised by HSE06's shift. Tauc's line is fitted where α is 30,000 to 200,000 per cm, and no gap is given where it ends well below the cells' lowest transitions. The index is at 633 nm, from ε∞ in a finite field, with that spectrum's dispersion.", "check_against_measurements": {"summary": "Against measurements on dense films and bulk glasses of oxides and oxynitrides, this method's mean error, and its root-mean-square error in a change, were: density 1% low and 5% (45 cases); Young's modulus 18% low and 21% (29 cases); index 1% high and 3% (34 cases); dielectric constant κ 3% low and 37% (76 cases); Tauc gap 13% low and 23% (31 cases, and 1 with no value). Over amorphous materials of all sorts, they were 1% high and 2% for 50 bond lengths, and 1% high and 13% for 53 coordination numbers. No formation energy or thermal conductivity was compared.", "properties": {"density": {"bar": "met", "least_change_taken_as_resolved": "12%"}, "Young's modulus": {"bar": "missed, with an error in a change of 21% (23% among films), against a bar of 11% and 64% for predicting no change", "least_change_taken_as_resolved": "26%"}, "refractive index": {"bar": "missed, with an error in a change of 4.1% among films, against a bar of 3.5% and 19% for predicting no change", "least_change_taken_as_resolved": "7%"}, "dielectric constant κ": {"bar": "missed, with an error in a change of 37% (45% among films), against a bar of 15% and 90% for predicting no change", "least_change_taken_as_resolved": "57%"}, "Tauc gap": {"bar": "missed, with an error in a change of 23%, against a bar of 9% and 39% for predicting no change", "least_change_taken_as_resolved": "26%"}, "mean bond length": {"bar": "missed, with an error in a change of 2.7% among films, against a bar of 2% and 22% for predicting no change", "least_change_taken_as_resolved": "4%"}, "mean coordination number": {"bar": "missed, with an error in a change of 13% (15% among films), against a bar of 10% and 69% for predicting no change", "least_change_taken_as_resolved": "17%"}}}, "atoms_in_the_cell": {"Al": 4, "La": 9, "N": 17, "O": 44, "Si": 25}, "density_g_per_cm3": 3.851, "youngs_modulus_gpa": 103.906, "mean_coordination": 4.711, "mean_bond_length_angstrom": 1.982, "formation_energy_ev_per_atom": -2.633, "static_dielectric_constant": 11.3, "refractive_index": 1.825, "tauc_gap_ev": 5.327, "bulk_modulus_gpa": 84.531, "shear_modulus_gpa": 40.114, "electronic_dielectric_constant": 3.264, "hse06_gap_between_levels_at_gamma_ev": 4.853, "failures": [], "structure_from_the_learned_potential": {"cubic_cell_side_angstrom": 10.917, "positions_angstrom": {"Al": [[4.764, 1.675, 4.328], [6.906, 7.987, 7.759], [9.493, 8.253, 4.443], [2.242, 2.257, 5.896]], "La": [[3.787, 2.355, 9.833], [5.35, 6.047, 0.884], [7.922, 1.008, 9.24], [5.889, 3.976, 7.219], [9.729, 2.232, 5.367], [9.864, 0.097, 1.57], [0.897, 5.465, 5.379], [1.375, 9.971, 5.456], [5.37, 10.753, 6.675]], "N": [[3.177, 6.612, 5.524], [0.837, 7.845, 0.979], [3.147, 6.23, 10.641], [8.011, 6.52, 8.052], [3.495, 2.008, 2.995], [4.851, 7.737, 3.489], [6.64, 4.423, 2.425], [1.937, 5.473, 8.039], [1.26, 10.432, 8.034], [3.367, 9.121, 6.985], [2.559, 7.349, 2.841], [6.783, 8.133, 1.166], [6.167, 0.538, 4.623], [3.654, 8.757, 0.849], [9.748, 9.825, 5.363], [5.69, 7.893, 6.256], [4.028, 4.965, 3.227]], "O": [[6.768, 5.555, 10.194], [6.166, 5.799, 4.738], [10.387, 5.563, 7.38], [9.296, 8.585, 2.562], [7.695, 2.865, 0.383], [0.3, 7.941, 7.714], [0.697, 3.359, 6.8], [5.707, 10.459, 0.064], [9.765, 1.859, 10.476], [10.586, 3.835, 3.939], [8.352, 0.966, 6.827], [6.483, 8.612, 9.349], [8.986, 6.999, 10.735], [0.363, 8.003, 4.018], [9.545, 10.159, 8.118], [10.555, 9.052, 10.041], [8.257, 4.322, 6.419], [0.278, 6.419, 9.85], [0.925, 1.204, 5.343], [2.247, 8.446, 9.545], [7.455, 9.505, 7.008], [3.267, 10.153, 3.132], [1.652, 3.167, 9.529], [1.115, 0.51, 2.257], [5.109, 3.32, 0.517], [9.255, 6.731, 5.454], [7.491, 10.319, 2.497], [0.199, 5.888, 2.703], [5.451, 3.305, 4.826], [3.339, 0.517, 0.78], [3.039, 2.93, 7.378], [7.438, 8.107, 4.015], [10.075, 3.857, 1.286], [9.106, 4.483, 9.79], [2.335, 3.651, 4.743], [4.358, 4.477, 8.97], [5.889, 1.949, 8.245], [8.722, 1.369, 3.352], [8.192, 10.205, 10.772], [6.318, 1.704, 2.264], [1.677, 3.838, 2.164], [4.254, 6.826, 8.109], [3.649, 1.13, 5.621], [3.745, 10.474, 9.365]], "Si": [[7.178, 0.779, 3.322], [0.89, 7.351, 2.6], [2.715, 0.65, 2.324], [8.856, 5.796, 6.746], [1.718, 3.702, 8.035], [9.239, 3.323, 0.019], [2.447, 7.706, 0.081], [0.528, 6.409, 8.287], [0.02, 9.433, 8.499], [6.862, 9.234, 10.803], [10.501, 7.588, 10.735], [3.391, 5.78, 9.037], [5.684, 4.547, 3.763], [2.65, 9.596, 8.434], [0.14, 4.272, 2.473], [2.908, 3.587, 3.208], [6.078, 7.452, 4.671], [3.672, 8.651, 2.583], [4.022, 7.576, 6.666], [4.12, 10.2, 0.041], [6.423, 3.1, 1.422], [7.662, 8.7, 2.444], [3.613, 6.521, 3.912], [8.817, 10.306, 6.638], [8.226, 5.913, 9.701]]}}, "structure_relaxed_by_dft": {"cubic_cell_side_angstrom": 10.899, "positions_angstrom": {"Al": [[4.746, 1.659, 4.337], [6.882, 7.972, 7.745], [9.481, 8.225, 4.438], [2.218, 2.266, 5.888]], "La": [[3.766, 2.35, 9.828], [5.321, 6.024, 0.889], [7.925, 1.002, 9.219], [5.844, 3.973, 7.205], [9.699, 2.249, 5.369], [9.845, 0.118, 1.561], [0.888, 5.488, 5.364], [1.384, 9.962, 5.434], [5.356, 10.735, 6.689]], "N": [[3.145, 6.626, 5.509], [0.85, 7.842, 0.971], [3.144, 6.221, 10.624], [8.005, 6.522, 8.037], [3.492, 2.006, 2.995], [4.861, 7.71, 3.477], [6.641, 4.392, 2.439], [1.936, 5.465, 8.027], [1.248, 10.426, 8.028], [3.359, 9.119, 6.968], [2.562, 7.352, 2.832], [6.765, 8.118, 1.164], [6.155, 0.535, 4.621], [3.662, 8.744, 0.835], [9.739, 9.799, 5.348], [5.676, 7.874, 6.243], [4.025, 4.959, 3.218]], "O": [[6.747, 5.551, 10.177], [6.151, 5.78, 4.744], [10.372, 5.532, 7.375], [9.309, 8.534, 2.539], [7.681, 2.865, 0.37], [0.286, 7.922, 7.703], [0.698, 3.349, 6.778], [5.704, 10.456, 0.069], [9.756, 1.857, 10.463], [10.57, 3.842, 3.936], [8.335, 0.962, 6.816], [6.47, 8.629, 9.323], [8.965, 6.991, 10.715], [0.375, 7.99, 4.028], [9.506, 10.122, 8.103], [10.541, 9.046, 10.029], [8.235, 4.3, 6.424], [0.276, 6.408, 9.842], [0.912, 1.21, 5.321], [2.253, 8.432, 9.518], [7.434, 9.477, 6.971], [3.308, 10.144, 3.124], [1.63, 3.158, 9.516], [1.125, 0.475, 2.273], [5.09, 3.306, 0.528], [9.256, 6.696, 5.44], [7.511, 10.281, 2.519], [0.203, 5.896, 2.707], [5.421, 3.293, 4.828], [3.331, 0.522, 0.773], [3.037, 2.935, 7.367], [7.453, 8.07, 4.007], [10.042, 3.88, 1.281], [9.084, 4.477, 9.75], [2.339, 3.658, 4.74], [4.353, 4.473, 8.963], [5.866, 1.927, 8.247], [8.707, 1.378, 3.349], [8.191, 10.19, 10.766], [6.316, 1.667, 2.237], [1.668, 3.837, 2.158], [4.248, 6.819, 8.09], [3.62, 1.118, 5.622], [3.741, 10.478, 9.34]], "Si": [[7.168, 0.767, 3.32], [0.893, 7.36, 2.594], [2.725, 0.65, 2.326], [8.842, 5.775, 6.743], [1.707, 3.702, 8.023], [9.223, 3.328, 0.009], [2.444, 7.695, 0.076], [0.526, 6.393, 8.279], [0.011, 9.421, 8.481], [6.856, 9.223, 10.792], [10.481, 7.581, 10.726], [3.386, 5.777, 9.022], [5.676, 4.53, 3.765], [2.64, 9.595, 8.416], [0.131, 4.284, 2.466], [2.905, 3.583, 3.202], [6.08, 7.436, 4.667], [3.689, 8.633, 2.567], [4.008, 7.574, 6.648], [4.119, 10.189, 0.032], [6.415, 3.079, 1.423], [7.672, 8.661, 2.431], [3.612, 6.515, 3.902], [8.798, 10.279, 6.614], [8.204, 5.908, 9.677]]}}, "run_times": ["melt and quench on the learned potential PET-MAD-S 1.6 (with VASP's single points, to correct its pressure), 6 runs (99 to 104 atoms): 6,233 to 8,960 s each on 4 vCPUs (AMD EPYC).", "r²SCAN+rVV10 relaxation in VASP, 6 runs (99 to 104 atoms): 308 to 1,253 s each on 16 vCPUs (AMD EPYC, Intel Xeon).", "r²SCAN response to a field in VASP, 4 runs (99 to 104 atoms): 1,102 to 2,530 s each on 16 vCPUs (AMD EPYC, Intel Xeon).", "r²SCAN+rVV10 force constants in VASP, 4 runs (99 to 104 atoms): 581 to 986 s each on 16 vCPUs (AMD EPYC, Intel Xeon).", "r²SCAN+rVV10 elastic constants in VASP, 6 runs (99 to 104 atoms): 805 to 1,287 s each on 16 vCPUs (AMD EPYC, Intel Xeon).", "HSE06 levels in VASP, 4 runs (99 to 104 atoms): 145 to 332 s each on 16 vCPUs (AMD EPYC, Intel Xeon).", "r²SCAN optical spectrum in VASP, 4 runs (99 to 104 atoms): 499 to 823 s each on 16 vCPUs (AMD EPYC, Intel Xeon).", "r²SCAN response to a field in VASP (again, by damped steps, as the Born charges had missed their sum rule) (104 atoms): 3,522 s on 16 vCPUs (AMD EPYC)."]}